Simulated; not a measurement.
{"formula": "Ta2RuPtSn2", "space_group": "I-42d", "property": "self-trapping of a carrier as a small polaron", "of": {"carrier": "electron"}, "method": {"name": "r²SCAN supercell at one k-point, searched from several distortions in PBEsol, with the carrier's self-interaction avoided by taking its energy from an orbital of the distorted, neutral cell and its forces from a run with a twentieth of it", "program": "VASP 6.6.1, with our DFT code for the permittivities", "known_error": "In 34 cases in oxides and halides, of which only three were free holes, it agreed with measurement on whether a carrier traps itself."}, "notes": ["A starting distortion around a single atom was calculated for Ta and Pt, and for no other element.", "The values leave out spin–orbit coupling.", "The remaining notes are on the crystal's structure and ground state.", "In an intermetallic compound, boride, carbide or silicide of a transition metal, the gap in r²SCAN can be too wide as well as too narrow."], "values": {"trapping_energy_eV": 0.0}, "structure": {"cell": {"a": 6.205, "c": 12.374}, "sites": [["Ta", "8d", 0.2424, 0.25, 0.125], ["Ru", "4a", 0, 0, 0], ["Pt", "4b", 0, 0, 0.5], ["Sn", "8d", 0.7547, 0.25, 0.125]], "relaxed_in": "r²SCAN", "starting_structure": "a calculated one from the Open Quantum Materials Database"}, "ground_state": {"method": "r²SCAN", "program": "our DFT code", "energy_above_hull_meV_per_atom": 0, "magnetic_order": "none"}, "notes_on_the_results": {"notes": ["The supercell has 60 atoms, and its images lie 11.6 Å apart. In that cell, at one mean-value k-point, away from Γ, VASP relaxed two starting distortions with PBEsol, in which none bound the electron, and then the likeliest of them with r²SCAN. In r²SCAN, at that k-point, the undistorted cell's lowest empty orbital is 83% on Ta, 8% on Pt and 6% on Sn, counting only what lies within spheres about the atoms, which would miss much of it if it is s-like.", "No self-trapped electron was found. From the likeliest starting structure it spread too far to count as localised in both functionals, even when the forces that it exerts on the atoms were artificially increased. So the trapping energy is given as 0. A large polaron, wider than the cell, isn't ruled out."]}, "run_times": {"this_property": ["Our DFT code, r²SCAN single point (12 atoms, 36 k-points): 12 s on 4 vCPUs (Intel Xeon).", "Our DFT code, r²SCAN DFPT Γ-point phonons, permittivity and Born charges with their ground state (12 atoms, 5×5×5 k-mesh, further k-points of its own for the field's response): 80 s on 16 vCPUs (AMD EPYC)."]}}